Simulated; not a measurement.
{"formula": "ZnAu2F8", "space_group": "P2_1/c", "property": "point defect", "of": {"defect": "O on F's site", "site": ["F", "4e", 0.0674, 0.1004, 0.1914]}, "method": {"name": "HSE06 supercell at one k-point, with the atoms held where r²SCAN left them after a search in PBEsol, and corrected for its size", "program": "VASP 6.6.1, with our DFT code for the band gap and the permittivities, and pydefect 0.10.1 for the correction"}, "notes": ["Only the nearest neighbours are listed, so longer bonds may be left out.", "The remaining notes are on the crystal's structure and ground state.", "In our tests on compounds of Rh, Ir, Pd, Pt or Au with oxygen or a halogen, the gap in r²SCAN was typically 30 to 50% narrower than HSE06's, which may itself be too wide."], "caution": "Some of these results are doubtful; see the notes after them.", "structure": {"cell": {"a": 5.517, "b": 5.509, "c": 10.777, "beta": 109.73}, "sites": [["Zn", "2a", 0, 0, 0], ["Au", "4e", 0.3673, 0.2057, 0.3367], ["F", "4e", 0.0674, 0.1004, 0.1914], ["F", "4e", 0.1657, 0.2052, 0.4561], ["F", "4e", 0.329, 0.6902, 0.5199], ["F", "4e", 0.4357, 0.7006, 0.2783]], "relaxed_in": "r²SCAN", "starting_structure": "a measured one from the Crystallography Open Database"}, "values": {"host_band_gap_eV": 3.92, "stable_charges": [0, -1], "further_charges_may_be_stable": true, "transition_levels": [{"charges": "0/-1", "above_valence_band_eV": 3.43, "below_conduction_band_eV": 0.49}]}, "ground_state": {"method": "r²SCAN", "program": "our DFT code", "energy_above_hull_meV_per_atom": 0, "magnetic_order": "none"}, "notes_on_the_results": {"notes": ["Charges from +1 to −1 were calculated, in a supercell of 88 atoms whose images lie 11.0 Å apart. There, at one mean-value k-point, away from Γ, VASP relaxed 13 defect structures with PBEsol, and then, with r²SCAN, the best at each charge that the defect held. A relaxation stops, often at its first step in the second functional, once it is predicted to gain under 4 meV more in the first or 8 meV in the second, and that gain is counted. One that runs out of steps may have up to 50 meV left. The size correction (after Kumagai and Oba) uses a static permittivity of 4.1 to 6.7 by axis. Of three sites it is on the one that is lowest at a charge of −1, by 0.06 and 0.67 eV in PBEsol. Its other charges were started only there, and on another site its levels may differ. Of the four sites that F has, only three were calculated.", "VASP then ran HSE06 on three of the defect's structures and on the perfect cell, with the atoms held. Those are the states that were stable in r²SCAN or might become so, and the hybrid hasn't tested any other charge. The valence-band top is the perfect cell's highest level, moved by r²SCAN's step from its k-point to the true top, and the gap of 3.9 eV is HSE06's by our DFT code. These values leave out spin–orbit coupling, which narrows the ground state's gap by 0.09 eV.", "As the Fermi level rises through the gap, the defect's charge goes from 0 to −1. (0/−1) lies 3.43 eV above the valence-band top and 0.49 eV below the conduction-band bottom. No positive state was found to be stable in the gap (though the crossing (+1/0) lies only 0.02 eV inside the valence band).", "Counting from the valence-band top, the study from r²SCAN's energies, in the same gap, has (0/−1) at 3.16 eV.", "At a charge of −1, it has 1 Zn at 1.89 Å and 1 Au at 1.91 Å, where F had 1 Au at 1.94 Å and 1 Zn at 2.04 Å. At a charge of 0, with one unpaired electron and 87% of the atoms' spin on one O, it has 1 Au at 1.89 Å and 1 Zn at 2.02 Å, where F had 1 Au at 1.94 Å and 1 Zn at 2.04 Å.", "At a charge of +1, HSE06 leaves a force of 0.9 eV/Å, net of any in the perfect cell, on an atom of a localised state that misses being stable by 0.02 eV, so that state might gain up to some tenths of an eV by relaxing.", "The study in r²SCAN has these doubts, which the hybrid hasn't tested. A second hole may bond this O to a neighbouring anion, and the search began from few such forms, if any. In our runs most acceptors of this kind with so deep a level also had a stable positive charge, so one may have been missed here, with its level.", "In the study in r²SCAN, the last electron at a charge of −1 is bound hardly more deeply, if at all, than one that traps itself in the perfect crystal, which gains 0.80 eV with its self-interaction avoided. So it may belong or pass to the host, and that charge may not be stable. HSE06 often makes so wide a gap too narrow, by a few tenths of an eV or, in the widest, by over 2 eV, so levels may lie further from one edge or both than is given, and one just inside the true gap may be missed.", "The remaining notes are on the crystal's structure and ground state.", "Learned potentials relaxed some other structures of this formula and put them higher, and DFT didn't calculate them, so one may still be lower."], "on_the_method": {"known_error": "Only two deep acceptors' levels were checked, which were 0.06 and 0.13 eV deeper than measured."}}, "run_times": {"this_property": ["Our DFT code, r²SCAN single point (22 atoms, 36 k-points): 16 s on 4 vCPUs (AMD EPYC).", "Our DFT code, HSE06 single point with band energies (22 atoms, 32 k-points, bands at 1 k-point): 2.0 min on 16 vCPUs (AMD EPYC).", "Our DFT code, r²SCAN single point with band energies (22 atoms, 72 k-points, bands at 4 k-points): 27 s on 4 vCPUs (AMD EPYC).", "Our DFT code, r²SCAN DFPT Γ-point phonons, permittivity and Born charges with their ground state (22 atoms, 48 k-points, further k-points of its own for the field's response): 1.8 min on 16 vCPUs (AMD EPYC).", "pydefect, finite-size charge corrections, 14 runs: 2 to 4 s each on 4 vCPUs, summing to 38 s.", "Its runs, timed or not, include those on the perfect crystal, and the semilocal search for the defect's structures."]}}